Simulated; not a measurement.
{"formula": "HgV4Te8", "space_group": "F-43m", "property": "Bader charges", "method": {"name": "r²SCAN+rVV10, with Bader's analysis of the density", "program": "our DFT code", "known_error": "In our tests on over 100 crystals, our DFT code's and VASP's mean charges of an element differed by 0.01 e in the median, and by about 0.3 e at most, in perchlorates, where our DFT code's match a calculation with all the electrons."}, "notes": ["Sites are numbered by element in the order of the structure's list, and are given only where an element's atoms differ by 0.05 e or more.", "A Bader charge is not an oxidation state: in a salt it's usually smaller, and in an alloy it also counts how the atoms share the space.", "Our own script averages the atoms' charges, and gives any maximum of the density on a bond between two like atoms of a non-metal or metalloid to those atoms.", "Electrons between the atoms, as in an electride, count as an atom's unless the density has a maximum there.", "The values leave out spin–orbit coupling.", "The remaining notes are on the crystal's structure and ground state.", "r²SCAN+rVV10 can give a metal moments that are too large, or that the real one lacks, and can choose the wrong order."], "structure": {"cell": {"a": 11.159}, "sites": [["Hg", "4a", 0, 0, 0], ["V", "16e", 0.3916, 0.3916, 0.3916], ["Te", "16e", 0.1413, 0.1413, 0.1413], ["Te", "16e", 0.6295, 0.6295, 0.6295]], "relaxed_in": "r²SCAN+rVV10", "starting_structure": "a calculated one from the Alexandria database"}, "values": {"mean_charges_e": {"Hg": 0.05, "V": 1.16, "Te": -0.59}, "charges_of_unlike_sites_e": {"Te1": -0.5, "Te2": -0.67}, "mean_basin_volumes_Å3": {"Hg": 27.2, "V": 11.9, "Te": 34.1}}, "ground_state": {"method": "r²SCAN+rVV10", "program": "our DFT code", "energy_above_hull_meV_per_atom": 51, "magnetic_order": "ferromagnetic"}, "notes_on_the_results": {"notes": ["The remaining notes are on the crystal's structure and ground state.", "Spin–orbit coupling takes the ground state's density of states at the Fermi level from 0.30 to 0.00 per eV per atom."]}, "run_times": {"this_property": ["Our DFT code, r²SCAN+rVV10 single point with Bader charges (13 atoms, 8×8×8 k-mesh, spin-polarised): 93 s on 16 vCPUs (Intel Xeon)."]}}